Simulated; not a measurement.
{"formula": "Y2Au3Zn4Al", "space_group": "P-4m2", "property": "plasma frequency and Fermi velocity", "method": {"name": "r²SCAN", "program": "The DFT code and BoltzTraP2 26.3.1", "known_error": "In our tests on 28 metals, its plasma frequencies missed the measured ones by 13% in the median and were mostly too high, most of all in the magnets Fe and FeSn, at 1.7 and 2.6 times the measured."}, "notes": ["BoltzTraP2 interpolated the bands from 288 irreducible k-points. The sums over the Fermi surface are at 300 K, without spin–orbit coupling. The plasma frequency is Drude's, unscreened. All electrons are taken to have one mean free path λ, which isn't calculated. Correlations that make electrons heavier are left out."], "structure": {"cell": {"a": 4.013, "c": 11.712}, "sites": [["Y", "2g", 0, 0.5, 0.2439], ["Au", "1a", 0, 0, 0], ["Au", "2g", 0, 0.5, 0.6459], ["Zn", "1c", 0.5, 0.5, 0.5], ["Zn", "1d", 0, 0, 0.5], ["Zn", "2g", 0, 0.5, 0.8609], ["Al", "1b", 0.5, 0.5, 0]], "relaxed_in": "r²SCAN", "starting_structure": "a calculated one from the Alexandria database"}, "values": {"plasma_frequency_eV": 5.76, "rms_fermi_velocity_1e5_m_per_s": 7.35, "resistivity_times_mean_free_path_1e-16_ohm_m2": 11.4, "lowest_plasma_frequency_eV": 4.4, "highest_plasma_frequency_eV": 6.33, "resistivity_times_mean_free_path_along_best_axis_1e-16_ohm_m2": 9.48, "resistivity_times_mean_free_path_along_worst_axis_1e-16_ohm_m2": 19.5}, "ground_state": {"method": "r²SCAN", "program": "dft", "energy_above_hull_meV_per_atom": 42, "magnetic_order": "none"}, "notes_on_the_results": {"notes": ["The plasma frequency is 6.33 eV in the ab plane and 4.40 along c, with a root mean square of 5.76. On their own k-mesh, these sums have 0.44 states per eV and atom at the Fermi level.", "The resistivity times λ is 9.48 × 10⁻¹⁶ Ω m² in the ab plane and 19.5 along c, with a harmonic mean of 11.4."]}, "run_times": {"this_property": ["r²SCAN single point with band energies (10 atoms, 256 k-points, bands at 50 k-points): 25 s on 4 vCPUs (AMD EPYC).", "r²SCAN single point with band energies, 4 runs (10 atoms, 256 k-points): from 13 s (bands at 115 k-points) to 33 s (bands at 320 k-points) on 16 vCPUs (AMD EPYC), summing to 93 s.", "BoltzTraP2, band interpolation and Boltzmann transport, 3 runs (10 atoms, 9 bands): from 7 s (50 irreducible k-points) to 9 s (115 irreducible k-points) on 4 vCPUs (AMD EPYC), summing to 24 s.", "Together these used 28 vCPU-minutes."]}}